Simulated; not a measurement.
{"formula": "Sr3Pt4As4", "space_group": "Pmmm", "property": "electric field gradients and quadrupole couplings", "method": {"name": "r²SCAN", "program": "dft", "known_error": "In our tests on 74 crystals, 83 quadrupole couplings of various elements lay typically 10% from the measured ones, and within 25% four times in five, though small ones can be far off."}, "notes": ["The gradients are for atoms at rest. Vzz is the tensor's principal value of largest size. A coupling is the size of eQVzz/h, for the isotope's tabulated quadrupole moment Q (Stone, IAEA, INDC(NDS)-0833, 2021). A site's number counts its element's sites in the structure's order.", "Spin–orbit coupling is left out, which can move the gradients at and beside Pt. In our tests it moved some heavy elements' by next to nothing, and Bi's in Bi₂Se₃ by over half."], "caution": "Some of these results are doubtful; see the notes after them.", "values": {"sites": {"Sr1": {"Vzz_1e21_V_per_m2": 3.86, "asymmetry": 0.03, "isotope": "87Sr", "quadrupole_coupling_size_MHz": 28.5, "highest_NQR_line_MHz": 4.75}, "Sr2": {"Vzz_1e21_V_per_m2": 1.37, "asymmetry": 0.96, "isotope": "87Sr", "quadrupole_coupling_size_MHz": 10.1, "highest_NQR_line_MHz": 1.55}, "Pt1": {"Vzz_1e21_V_per_m2": null}, "Pt2": {"Vzz_1e21_V_per_m2": null}, "Pt3": {"Vzz_1e21_V_per_m2": null}, "As1": {"Vzz_1e21_V_per_m2": 2.69, "asymmetry": 0.99, "isotope": "75As", "quadrupole_coupling_size_MHz": 20.3, "highest_NQR_line_MHz": 11.7}, "As2": {"Vzz_1e21_V_per_m2": 19.8, "asymmetry": 0.37, "Vzz_axis": "along c (towards a neighbouring As)", "isotope": "75As", "quadrupole_coupling_size_MHz": 149, "highest_NQR_line_MHz": 76.0}}}, "structure": {"cell": {"a": 4.333, "b": 4.338, "c": 12.642}, "sites": [["Sr", "1a", 0, 0, 0], ["Sr", "2r", 0, 0.5, 0.3003], ["Pt", "1c", 0, 0, 0.5], ["Pt", "1h", 0.5, 0.5, 0.5], ["Pt", "2s", 0.5, 0, 0.1905], ["As", "2s", 0.5, 0, 0.3844], ["As", "2t", 0.5, 0.5, 0.1031]], "relaxed_in": "r²SCAN", "starting_structure": "a calculated one from the Open Quantum Materials Database"}, "ground_state": {"method": "r²SCAN", "program": "dft", "energy_above_hull_meV_per_atom": 40, "magnetic_order": "none"}, "notes_on_the_results": {"notes": ["In 10²¹ V/m², Vzz comes out as +6.87 (asymmetry 0.57) at Pt1, +8.16 (asymmetry 0.87) at Pt2 and +34.1 (asymmetry 0.20) at Pt3. That isn't given as a value, since it's what is left of large parts that cancel, on which our codes have disagreed.", "At As1, a coarser mesh of k-points changes the gradient by 7%.", "By Löwdin's projections, As1's p orbital along the axis of Vzz holds 1.15 electrons, and the two across it 1.24 each on average; As2's p orbital along the axis of Vzz holds 1.01 electrons, and the two across it 1.33 each on average. These counts move charge from anions to cations, so they compare only between sites with like neighbours, and to about 0.03 electron. In our tests such counts followed large changes of a gradient, but not always those of about 10%.", "At Sr1 and Sr2, a coarser mesh of k-points may change the gradient by up to a quarter, or by 0.04 × 10²¹ V/m² where it is small.", "Where the asymmetry is near 1, Vzz's sign and axis say little."]}, "run_times": {"this_property": ["r²SCAN single point with electric field gradients (11 atoms, 768 k-points): 18 s on 16 vCPUs (AMD EPYC).", "r²SCAN single point with electric field gradients (11 atoms, 378 k-points): 32 s on 4 vCPUs (AMD EPYC).", "r²SCAN single point (11 atoms, 378 k-points): 51 s on 4 vCPUs (AMD EPYC).", "Together these used 10 vCPU-minutes."]}}